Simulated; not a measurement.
{"formula": "LiVP2Se6", "space_group": "C2", "property": "one free layer's structure and bands, and the energy to peel it off the crystal", "method": {"name": "r²SCAN+rVV10, with HSE06 for the gap that is marked so", "program": "dft", "known_error": "Layers with moments or a Hubbard U are all but untested against measurement, and in our tests of r²SCAN+rVV10 on others its exfoliation energies lay within the wide scatter of measurements for three crystals and 35% under the one measurement for a fourth, the gaps of 11 monolayers were on average a fifth narrower than tunnelling spectra give on a substrate (which itself narrows them), and the ionisation energies of three dichalcogenides were within 0.15 eV of the usual values on a substrate, so that with the narrow gaps their affinities came out 0.4 to 0.6 eV too large, while wide-gap BN's ionisation energy was 1.5 eV too small. Those tests were all without HSE06."}, "notes": ["The layer's values leave out spin–orbit coupling.", "The free layer keeps the order of spins that it has within the crystal, and no other was tried.", "The shortest contact between the crystal's layers is Se–Se.", "The layer was relaxed with about 14 Å of vacuum between its images, keeping its symmetry, and wasn't tested for distortions or unstable vibrations. Its cell is converged to about 0.3% by its stress, with any steps made between relaxations in fixed cells.", "The space group and the ground state are the bulk crystal's, as are the sizes of the errors in the later notes, though their warnings about the method hold for the layer too.", "The remaining notes are on the crystal's structure and ground state.", "r²SCAN+rVV10 can choose the wrong magnetic order, or give one to a crystal that really has none."], "caution": "Some of these results are doubtful; see the notes after them.", "values": {"exfoliation_energy_meV_per_Å2": 16.9, "exfoliation_energy_meV_per_atom": 58, "layer_band_gap_eV": 0.45, "layer_gap_is_direct": true, "layer_valence_top_at": "K", "layer_conduction_bottom_at": "K", "layer_band_gap_hse06_eV": 1.71, "layer_ionisation_energy_eV": 5.7, "layer_electron_affinity_eV": 5.25, "layer_magnetic_order": "ferromagnetic", "layer_net_moment_μB_per_formula_unit": 2.0, "layer_thickness_between_outermost_nuclei_Å": 3.31, "layer_strain_when_freed_percent": {"least": -0.1, "greatest": 0.1}, "layer_spacing_in_the_crystal_Å": 6.65, "shortest_contact_between_layers_Å": 3.88}, "structure": {"free_layer": {"layer_group_in_its_standard_setting": "p312", "cell": {"a": 6.287, "b": 6.287, "gamma": 120.0}, "columns": ["element", "x", "y", "height_Å", "moment_within_its_sphere_μB"], "atoms": [["Li", 0.6667, 0.3333, 0.0, 0.0], ["V", 0.0, 0.0, 0.0, 1.8], ["P", 0.3333, 0.6667, -1.096, 0.02], ["P", 0.3333, 0.6667, 1.096, 0.02], ["Se", 0.0043, 0.3195, -1.654, -0.01], ["Se", 0.3152, 0.9957, -1.654, -0.01], ["Se", 0.6805, 0.6848, -1.654, -0.01], ["Se", 0.0043, 0.6848, 1.654, -0.01], ["Se", 0.3152, 0.3195, 1.654, -0.01], ["Se", 0.6805, 0.9957, 1.654, -0.01]], "relaxed_in": "r²SCAN+rVV10"}, "bulk_crystal": {"cell": {"a": 6.283, "b": 10.897, "c": 6.953, "beta": 107.03}, "sites": [["Li", "2a", 0, 0, 0], ["V", "2a", 0, 0.3349, 0], ["P", "4c", 0.0537, 0.6666, 0.165], ["Se", "4c", 0.2363, 0.493, 0.2502], ["Se", "4c", 0.2368, 0.3318, 0.7524], ["Se", "4c", 0.2418, 0.1757, 0.2476]], "relaxed_in": "r²SCAN+rVV10", "starting_structure": "a calculated one, made by putting other elements into a structure from the Materials Project or the Crystallography Open Database and relaxing it with the learned potential PET-OMat"}}, "ground_state": {"method": "r²SCAN+rVV10", "program": "dft", "energy_above_hull_meV_per_atom": 0, "magnetic_order": "ferromagnetic", "kind_of_order_is_decided_in_this_method": false}, "notes_on_the_results": {"notes": ["Where the edges lie is less sure than the gap, since other valleys may come close.", "In HSE06, by the DFT code, at the same positions and without spin–orbit coupling, the layer's gap is 1.71 eV. The crystal's gap in HSE06 is 1.50 eV.", "The remaining notes are on the crystal's structure and ground state.", "The magnetic order is undecided, since the lowest states are too close to rank with confidence.", "The gap depends on the order: in r²SCAN+rVV10 and on the same k-points, another state, with opposed spins and no net moment, has a gap that is 0.18 eV wider.", "Calculated moments can open a gap as narrow as this crystal's in one that is really a metal, as r²SCAN's do in TaSe₂, though a real gap may also be wider."]}, "run_times": {"this_property": ["r²SCAN+rVV10 single point, 7 runs (10 atoms, spin-polarised): from 40 s to 1.8 min (both of those: 150 k-points) on 4 vCPUs, summing to 7.2 min.", "r²SCAN+rVV10 relaxation in a fixed cell, 2 runs (10 atoms, 25 k-points, spin-polarised, cell with vacuum): 15 s (4 steps) and 22 s (5 steps) on 4 vCPUs.", "r²SCAN+rVV10 single point (10 atoms, 25 k-points, spin-polarised, cell with vacuum): 39 s on 4 vCPUs (Intel Xeon).", "r²SCAN+rVV10 single point with band energies, 2 runs (10 atoms, 25 k-points, spin-polarised, cell with vacuum): 8 s (bands at 12 k-points) and 49 s (bands at 47 k-points) on 16 vCPUs.", "HSE06 single point with band energies (10 atoms, 12 k-points, bands at 1 k-point, spin-polarised, cell with vacuum): 65 s on 16 vCPUs (Intel Xeon).", "HSE06 single point with band energies (10 atoms, 36 k-points, bands at 3 k-points, spin-polarised): 39 s on 16 vCPUs (AMD EPYC 9R45).", "Together these used 77 vCPU-minutes."]}}